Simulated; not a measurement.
{"formula": "SrRuIrO6", "space_group": "P312", "property": "effective masses", "method": {"name": "r²SCAN without spin–orbit coupling or phonons, as the bare bands' conductivity masses, averaged over each edge's carriers at 300 K", "program": "The DFT code and BoltzTraP2 26.3.1", "known_error": "We have no test on magnets or on bands as narrow as its electrons' and holes', whose masses depend strongly on the functional, and whose real carriers often hop as small polarons."}, "notes": ["A carrier's mass is the harmonic mean over directions.", "The distance to the next band is the least at one k-point, among the states within 0.1 eV of the edge.", "The moments are held in their order, which a real crystal may have lost at 300 K. Another order, even of nearly the same energy, can halve or double a heavy mass.", "The remaining notes are on the crystal's structure and ground state.", "The ground state's two gaps alone don't show whether spin–orbit coupling has inverted the bands.", "With spin–orbit coupling a gap in r²SCAN is usually too narrow, unless the bands are inverted, so it needn't be nearer the real one than the gap without.", "The magnetic orders were compared without spin–orbit coupling, which is strong on Ru and Ir, and can change which is lowest.", "r²SCAN can choose the wrong magnetic order, or give one to a crystal that really has none."], "caution": "Some of these results are doubtful; see the notes after them.", "values": {"electron_mass_mₑ": 3.4, "electron_masses_by_direction_mₑ": {"in the ab plane": 2.3, "along c": 44}, "electron_density_of_states_mass_mₑ": 5.0, "effective_density_of_conduction_states_at_300_K_per_cm3": 2.8e+20, "distance_to_the_next_conduction_band_of_its_spin_eV": 0.0, "hole_mass_mₑ": 21, "hole_masses_by_direction_mₑ": {"in the ab plane": 19, "along c": 29}, "hole_density_of_states_mass_mₑ": 21, "effective_density_of_valence_states_at_300_K_per_cm3": 2.4e+21, "distance_to_the_next_valence_band_of_its_spin_eV": 0.09}, "structure": {"cell": {"a": 5.259, "c": 5.211}, "sites": [["Sr", "1a", 0, 0, 0], ["Ru", "1d", "1/3", "2/3", 0.5], ["Ir", "1f", "2/3", "1/3", 0.5], ["O", "6l", 0.0018, 0.3832, 0.7017]], "relaxed_in": "r²SCAN", "starting_structure": "a calculated one from the Alexandria database"}, "ground_state": {"method": "r²SCAN", "program": "dft", "energy_above_hull_meV_per_atom": 14, "magnetic_order": "antiferromagnetic"}, "notes_on_the_results": {"notes": ["Spin–orbit coupling, which is left out, takes much of r²SCAN's gap, so the real masses may be far from these, and even several times lighter.", "Two bands of one spin meet at the conduction bottom.", "The gap of these bands, 0.47 eV, is well under HSE06's, 1.69, but HSE06 can overstate the gaps of such compounds, so either may be the nearer.", "The real crystal may be a metal, without these band edges.", "The magnetic cell is twice as large as the crystal's primitive cell. That folds the bands, so the next band can be the same one, brought from another wavevector.", "The remaining notes are on the crystal's structure and ground state.", "Without a U, the gap in r²SCAN of a compound with moments on an open d shell can be several times too narrow."]}, "run_times": {"this_property": ["r²SCAN single point with band energies, 5 runs (18 atoms, 196 k-points, spin-polarised): from 13 s (bands at 9 k-points) to 74 s (bands at 320 k-points) on 16 vCPUs (AMD EPYC), summing to 3.7 min.", "BoltzTraP2, band interpolation and Boltzmann transport (18 atoms, 18 bands, 155 irreducible k-points): 8 s on 4 vCPUs (AMD EPYC).", "Together these used 59 vCPU-minutes."]}}